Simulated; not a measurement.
{"formula": "TaNbRu", "space_group": "P3m1", "property": "Bader charges", "method": {"name": "r²SCAN, with Bader's analysis of the density", "program": "our DFT code", "known_error": "In our tests on over 100 crystals, our DFT code's and VASP's mean charges of an element differed by 0.01 e in the median, and by about 0.3 e at most, in perchlorates, where our DFT code's match a calculation with all the electrons."}, "notes": ["Sites are numbered by element in the order of the structure's list, and are given only where an element's atoms differ by 0.05 e or more.", "A Bader charge is not an oxidation state: in a salt it's usually smaller, and in an alloy it also counts how the atoms share the space.", "Our own script averages the atoms' charges, and gives any maximum of the density on a bond between two like atoms of a non-metal or metalloid to those atoms.", "Electrons between the atoms, as in an electride, count as an atom's unless the density has a maximum there.", "The values leave out spin–orbit coupling."], "values": {"mean_charges_e": {"Ta": 0.87, "Nb": 0.48, "Ru": -1.35}, "charges_of_unlike_sites_e": {"Ta1": 0.93, "Ta2": 0.81, "Nb1": 0.08, "Nb2": 0.88}, "mean_basin_volumes_Å3": {"Ta": 14.8, "Nb": 15.0, "Ru": 19.1}}, "structure": {"cell": {"a": 4.511, "c": 5.547}, "sites": [["Ta", "1a", 0, 0, 0], ["Ta", "1b", "1/3", "2/3", 0.3287], ["Nb", "1a", 0, 0, 0.4997], ["Nb", "1c", "2/3", "1/3", 0.6648], ["Ru", "1b", "1/3", "2/3", 0.8386], ["Ru", "1c", "2/3", "1/3", 0.16]], "relaxed_in": "r²SCAN", "starting_structure": "a calculated one from the Open Quantum Materials Database"}, "ground_state": {"method": "r²SCAN", "program": "our DFT code", "energy_above_hull_meV_per_atom": 0, "magnetic_order": "none"}, "run_times": {"this_property": ["Our DFT code, r²SCAN single point with Bader charges (6 atoms, 972 k-points): 27 s on 4 vCPUs (AMD EPYC)."]}}